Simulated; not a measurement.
{"material": "Al0.75Sc0.25N with Be on 4.17% of the cation sites and O on 4.17% of the anion sites, stress-free", "series": ["Wurtzites with 2 Be on cation sites and 2 O on anion sites, in a cell of 48 formula units, stress-free: the host changes", "Al0.75Sc0.25N with 2 X on cation sites and 2 O on anion sites, in a cell of 48 formula units, stress-free: the element X changes", "Al0.75Sc0.25N with n Be on cation sites and n O on anion sites, in a cell of 48 formula units, stress-free: the number n changes"], "method": "Plane-wave PAW DFT in our DFT code, with static nuclei, in a neutral periodic cell of 48 formula units, Al34Sc12Be2N46O2. Structures were searched with the learned potential PET-MAD, which also proposed the steps, and relaxed on r²SCAN+rVV10's forces at the k-point (¼, ¼, ¼). Values in r²SCAN, PBEsol and LDA are each relaxed again in that functional, on its own lattice, and HSE06's are single points on the r²SCAN+rVV10 structures. Energies, gaps and charges are taken on four k-points that include Γ, after a search for lower electronic states, which also tries spin in the main method, and in the others if the gap is narrow. A gap is between the last filled and the first empty level there, a defect's included. The smooth cutoff is centred at 570 eV, or 510 eV in HSE06. The cell's size and c/a are free, and it keeps its hexagonal or cubic shape. The cations are in one fixed quasi-random arrangement. Coordinations are Hoppe's effective ones, with their weighted bond lengths. PET-MAD tried each compensating vacancy or guest anion on each site in turn, separately in each stress-free phase. The layered structure is the wurtzite's own cell, relaxed with each column's mean buckling held at zero, so it needn't be a minimum. Rock salt and zinc blende have a quasi-random arrangement of their own. Two cells' levels are lined up by the mean electrostatic potential at their N atoms. There is no vibrational, surface or interface energy.", "known_errors": ["The checks against measurements give mean differences, for r²SCAN+rVV10 unless another method is named. Our marks were set beforehand. A value's is in brackets, and changes between compositions or stresses have to be within 50% of their size, with 80% going the right way.", "The lattice constant a, against AlScN and GaScN films: 0.8% off on 13 values (mark 1%); the changes are 31% off; 9 of 9 go the right way. This met our marks.", "The ratio c/a, against AlScN, AlBN, GaScN and ZnMgO films: 0.9% off on 20 values (mark 1.5%); the changes are 33% off; 12 of 12 go the right way. This met our marks.", "The HSE06 gap, against AlScN, AlBN, AlYN and ZnMgO films: 12% off on 13 values (mark 10%); the changes are 39% off; 7 of 8 go the right way. This missed our marks.", "The dopant's share past which rock salt is lower than wurtzite, against where it first appears in films: 33% off on 4 values (mark 25%). This missed our marks. It's 49% against 35 to 40% in AlScN, 37% against 58% in ZnMgO, and 19% against 30% in AlCrN.", "Other dopants weren't checked, nor the effects of vacancies or strain.", "VASP's r²SCAN+rVV10 differs by 1% on 7 energies (of 339 meV per formula unit on average).", "In undoped crystals, on 33 energies (of 350 meV per formula unit on average), the differences from the RPA are 3% for r²SCAN+rVV10, 5% for r²SCAN, 9% for PBEsol, 6% for LDA and 4% for HSE06.", "A doped cell's stress-free phases are searched twice, the second time harder. So a lower form may remain.", "Another quasi-random arrangement of the dopants changed 36 energies between phases by 5% on average, and 27 meV per formula unit at most."], "energy_over_the_wurtzite_phase_meV_per_formula_unit": {"layered hexagonal (held flat)": {"r²SCAN+rVV10": 121.9, "r²SCAN": 132.8, "PBEsol": 84.5, "LDA": 76.1, "HSE06": 121.5, "methods_agree_on_the_sign": "yes"}, "rock salt": {"r²SCAN+rVV10": 172.6, "r²SCAN": 216.0, "PBEsol": 91.5, "LDA": 70.4, "HSE06": 177.6, "methods_agree_on_the_sign": "yes"}, "zinc blende": {"r²SCAN+rVV10": 100.7, "r²SCAN": 100.5, "PBEsol": 93.3, "LDA": 96.5, "HSE06": 105.2, "methods_agree_on_the_sign": "yes"}}, "lowest_of_these": {"r²SCAN+rVV10": "wurtzite", "r²SCAN": "wurtzite", "PBEsol": "wurtzite", "LDA": "wurtzite", "HSE06": "wurtzite"}, "changes": {"from": "AlN with Sc on 25% of the cation sites, stress-free", "the layered hexagonal (held flat) phase's energy over the wurtzite phase's, in meV per formula unit": {"r²SCAN+rVV10": 10.3, "r²SCAN": 10.5, "PBEsol": 9.7, "LDA": 9.7, "HSE06": 11.8, "methods_agree_on_the_sign": "yes"}, "the rock salt phase's energy over the wurtzite phase's, in meV per formula unit": {"r²SCAN+rVV10": 14.9, "r²SCAN": 13.6, "PBEsol": 17.0, "LDA": 17.0, "HSE06": 17.3, "methods_agree_on_the_sign": "yes"}, "the zinc blende phase's energy over the wurtzite phase's, in meV per formula unit": {"r²SCAN+rVV10": 0.9, "r²SCAN": 1.6, "PBEsol": -0.1, "LDA": 0.0, "HSE06": 1.5, "methods_agree_on_the_sign": "too close to tell"}, "the wurtzite phase's gap, in eV": {"r²SCAN+rVV10": -0.05, "r²SCAN": -0.06, "PBEsol": -0.05, "LDA": -0.05, "HSE06": -0.04, "methods_agree_on_the_sign": "yes"}, "the wurtzite phase's last filled and first empty levels, in eV": {"HSE06": [0.01, -0.02]}}, "phases": {"wurtzite": {"search": "PET-MAD relaxed 171 starts, of which 171 kept this phase, and r²SCAN+rVV10 refined 17.", "r²SCAN+rVV10": {"a_A": 3.221, "c_A": 4.968, "c_over_a": 1.543, "mean_u": 0.3902, "least_and_most_buckling_of_a_column_A": [0.32, 0.71], "volume_per_cation_site_A3": 22.31, "by_element": {"Al": {"coordination": 4.0, "bond_A": 1.895, "bader_charge_e": 2.5}, "Sc": {"coordination": 4.0, "bond_A": 2.073, "bader_charge_e": 1.89}, "Be": {"coordination": 3.0, "bond_A": 1.712, "bader_charge_e": 1.73}, "N": {"coordination": 3.8, "bond_A": 1.917, "bader_charge_e": -2.34}, "O": {"coordination": 2.9, "bond_A": 1.841, "bader_charge_e": -1.71}}}, "r²SCAN": {"a_A": 3.224, "c_A": 4.981}, "PBEsol": {"a_A": 3.227, "c_A": 4.958}, "LDA": {"a_A": 3.203, "c_A": 4.909}, "gap_eV": {"r²SCAN+rVV10": 3.88, "r²SCAN": 3.91, "PBEsol": 3.38, "LDA": 3.35, "HSE06": 4.77}, "lowest_sites_found": [{"what": "O", "bonded_sites": ["Al", "Al", "Be", "Sc"], "nearest_dopant_A": 1.9}, {"what": "O", "bonded_sites": ["Al", "Al", "Al", "Be"], "nearest_dopant_A": 1.9}]}, "layered hexagonal (held flat)": {"r²SCAN+rVV10": {"a_A": 3.381, "c_A": 4.254, "c_over_a": 1.258, "mean_u": 0.5, "least_and_most_buckling_of_a_column_A": [0.0, 0.0], "volume_per_cation_site_A3": 21.06, "by_element": {"Al": {"coordination": 4.5, "bond_A": 1.958, "bader_charge_e": 2.52}, "Sc": {"coordination": 4.9, "bond_A": 2.104, "bader_charge_e": 1.88}, "Be": {"coordination": 2.7, "bond_A": 1.76, "bader_charge_e": 1.75}, "N": {"coordination": 4.5, "bond_A": 1.982, "bader_charge_e": -2.35}, "O": {"coordination": 3.5, "bond_A": 1.959, "bader_charge_e": -1.73}}}, "r²SCAN": {"a_A": 3.386, "c_A": 4.26}, "PBEsol": {"a_A": 3.39, "c_A": 4.242}, "LDA": {"a_A": 3.363, "c_A": 4.201}, "gap_eV": {"r²SCAN+rVV10": 2.26, "r²SCAN": 2.28, "PBEsol": 1.86, "LDA": 1.81, "HSE06": 3.13}, "last_filled_and_first_empty_levels'_shifts_from_the_wurtzite_phase_eV": {"HSE06": [1.27, -0.37]}}, "rock salt": {"search": "PET-MAD relaxed 171 starts, of which 171 kept this phase, and r²SCAN+rVV10 refined 18.", "r²SCAN+rVV10": {"a_A": 4.168, "volume_per_cation_site_A3": 18.11, "by_element": {"Al": {"coordination": 5.8, "bond_A": 2.05, "bader_charge_e": 2.53}, "Sc": {"coordination": 5.9, "bond_A": 2.148, "bader_charge_e": 1.9}, "Be": {"coordination": 3.0, "bond_A": 1.731, "bader_charge_e": 1.74}, "O": {"coordination": 5.1, "bond_A": 2.117, "bader_charge_e": -1.61}, "N": {"coordination": 5.6, "bond_A": 2.054, "bader_charge_e": -2.37}}}, "r²SCAN": {"a_A": 4.174}, "PBEsol": {"a_A": 4.168}, "LDA": {"a_A": 4.133}, "gap_eV": {"r²SCAN+rVV10": 2.29, "r²SCAN": 2.32, "PBEsol": 1.79, "LDA": 1.73, "HSE06": 3.13}, "last_filled_and_first_empty_levels'_shifts_from_the_wurtzite_phase_eV": {"HSE06": [1.01, -0.63]}, "lowest_sites_found": [{"what": "O", "bonded_sites": ["Al", "Al", "Al", "Be", "Sc", "Sc"], "nearest_dopant_A": 2.1}, {"what": "O", "bonded_sites": ["Al", "Al", "Be", "Sc", "Sc", "Sc"], "nearest_dopant_A": 2.1}]}, "zinc blende": {"search": "PET-MAD relaxed 171 starts, of which 171 kept this phase, and r²SCAN+rVV10 refined 17.", "r²SCAN+rVV10": {"a_A": 4.478, "volume_per_cation_site_A3": 22.44, "by_element": {"Al": {"coordination": 4.0, "bond_A": 1.902, "bader_charge_e": 2.49}, "Sc": {"coordination": 4.0, "bond_A": 2.06, "bader_charge_e": 1.87}, "Be": {"coordination": 3.0, "bond_A": 1.737, "bader_charge_e": 1.73}, "N": {"coordination": 3.8, "bond_A": 1.921, "bader_charge_e": -2.33}, "O": {"coordination": 2.8, "bond_A": 1.893, "bader_charge_e": -1.6}}}, "r²SCAN": {"a_A": 4.484}, "PBEsol": {"a_A": 4.481}, "LDA": {"a_A": 4.444}, "gap_eV": {"r²SCAN+rVV10": 3.29, "r²SCAN": 3.32, "PBEsol": 2.8, "LDA": 2.8, "HSE06": 4.08}, "last_filled_and_first_empty_levels'_shifts_from_the_wurtzite_phase_eV": {"HSE06": [-0.16, -0.85]}, "lowest_sites_found": [{"what": "O", "bonded_sites": ["Al", "Be", "Sc", "Sc"], "nearest_dopant_A": 1.9}, {"what": "O", "bonded_sites": ["Al", "Al", "Be", "Sc"], "nearest_dopant_A": 1.9}]}}, "r²SCAN+rVV10_structure_of_the_wurtzite_phase": {"cell_A": [[9.662, 0.0, 0.0], [0.0, 11.156, 0.0], [0.0, 0.0, 9.936]], "fractional_positions": {"Al": "0.9979 0.0031 0.0001; 0.1612 0.2500 0.9992; 0.9982 0.1622 0.2492; 0.1649 0.4065 0.2464; 0.9933 0.9995 0.5023; 0.1509 0.2531 0.4985; 0.9956 0.1632 0.7502; 0.1523 0.4150 0.7512; 0.0008 0.4949 0.9915; 0.1561 0.9185 0.2571; 0.9916 0.5000 0.5055; 0.1544 0.7502 0.5027; 0.9912 0.6647 0.7492; 0.1591 0.9168 0.7478; 0.3305 0.1709 0.2608; 0.5056 0.4089 0.2576; 0.5100 0.2476 0.4976; 0.3333 0.4941 0.0058; 0.5021 0.7466 0.9998; 0.5071 0.9186 0.2574; 0.5100 0.7480 0.5057; 0.5034 0.9104 0.7466; 0.8366 0.2518 0.9956; 0.6700 0.1602 0.2557; 0.6741 0.9950 0.5041; 0.8340 0.2457 0.4996; 0.6737 0.1582 0.7450; 0.6683 0.5009 0.9957; 0.8400 0.7469 0.0055; 0.8375 0.9180 0.2534; 0.6801 0.5001 0.5101; 0.8343 0.7487 0.5014; 0.6772 0.6707 0.7557; 0.8402 0.9123 0.7494", "Sc": "0.1528 0.7491 0.9990; 0.3305 0.9992 0.0032; 0.5042 0.2526 0.9987; 0.3325 0.9937 0.4838; 0.3272 0.1668 0.7313; 0.5099 0.4179 0.7381; 0.3277 0.6704 0.2451; 0.3264 0.4936 0.4851; 0.3305 0.6654 0.7425; 0.6738 0.9943 0.9910; 0.8389 0.4135 0.2439; 0.6721 0.6686 0.2431", "Be": "0.9985 0.7068 0.2724; 0.8390 0.4569 0.7695", "N": "0.9989 0.0024 0.1919; 0.1637 0.2437 0.1928; 0.9951 0.1623 0.4406; 0.1403 0.4108 0.4328; 0.9979 0.0021 0.6925; 0.1406 0.2561 0.6872; 0.9973 0.1682 0.9406; 0.1662 0.4144 0.9441; 0.1480 0.7580 0.2062; 0.9952 0.6637 0.4402; 0.1458 0.9113 0.4456; 0.9924 0.5012 0.6979; 0.1474 0.7542 0.6972; 0.9840 0.6531 0.9381; 0.1541 0.9247 0.9372; 0.3319 0.0015 0.2254; 0.5021 0.2430 0.2114; 0.3287 0.1841 0.4556; 0.5202 0.4124 0.4525; 0.3326 0.9831 0.6958; 0.5188 0.2393 0.6877; 0.3226 0.1740 0.9409; 0.5006 0.4285 0.9452; 0.3338 0.4812 0.2051; 0.4998 0.7647 0.1882; 0.3323 0.6807 0.4611; 0.5196 0.9082 0.4463; 0.3164 0.4875 0.6901; 0.5169 0.7488 0.6952; 0.3384 0.6583 0.9617; 0.4985 0.9037 0.9352; 0.6697 0.9986 0.2014; 0.8326 0.2363 0.1883; 0.6719 0.1602 0.4470; 0.8338 0.4102 0.4527; 0.6718 0.9938 0.6989; 0.6824 0.1711 0.9311; 0.8346 0.4168 0.9427; 0.6576 0.4905 0.1859; 0.8528 0.7571 0.1958; 0.6710 0.6624 0.4516; 0.8347 0.9144 0.4456; 0.6919 0.5095 0.7011; 0.8352 0.7522 0.6924; 0.6717 0.6685 0.9528; 0.8509 0.9060 0.9394", "O": "0.0186 0.4845 0.1738; 0.8341 0.2235 0.6824"}}, "run_times": ["one phase's search with PET-MAD, and its r²SCAN+rVV10 relaxations in our DFT code, 6 runs (96 atoms): 413 to 3,111 s each on 8 vCPUs (AMD EPYC, Intel Xeon).", "one route's r²SCAN+rVV10 relaxations and elastic bands in our DFT code, with starts and steps from PET-MAD (96 atoms): 1,497 s on 8 vCPUs (Intel Xeon).", "r²SCAN+rVV10 single points in our DFT code, with a search for lower electronic states and Bader charges (96 atoms): 706 s on 8 vCPUs (AMD EPYC).", "the phases, bands and saddle relaxed again in r²SCAN, in our DFT code, with steps from PET-MAD (96 atoms): 830 s on 8 vCPUs (Intel Xeon).", "r²SCAN single points in our DFT code, with a search for lower electronic states (96 atoms): 219 s on 8 vCPUs (AMD EPYC).", "the phases, bands and saddle relaxed again in PBEsol, in our DFT code, with steps from PET-MAD (96 atoms): 441 s on 8 vCPUs (Intel Xeon).", "PBEsol single points in our DFT code, with a search for lower electronic states (96 atoms): 162 s on 8 vCPUs (Intel Xeon).", "the phases, bands and saddle relaxed again in LDA, in our DFT code, with steps from PET-MAD (96 atoms): 608 s on 8 vCPUs (Intel Xeon).", "LDA single points in our DFT code, with a search for lower electronic states (96 atoms): 193 s on 8 vCPUs (Intel Xeon).", "HSE06 single points in our DFT code, with a search for lower electronic states (96 atoms): 36 s on one H100."]}